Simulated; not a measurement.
{"formula": "AgMgVO4", "space_group": "Pnma", "property": "spin–orbit splittings at the band edges", "method": {"name": "r²SCAN with spin–orbit coupling", "program": "dft", "known_error": "In our tests on 11 semiconductors with no atom heavier than tellurium, r²SCAN's split-off energies were typically 5% under the measured ones (in Carrier and Wei, arXiv:cond-mat/0403409), while its gaps are usually too narrow, and its spin splittings have had only one test against measurement (Sakano et al., arXiv:1205.3005)."}, "notes": ["The bands, and so the gap, were made self-consistent with spin–orbit coupling, with no atom moved.", "The crystal has an inversion, which with time reversal keeps every level twofold, so no band's spins are split.", "Coordinates of k are in the reciprocal axes of the conventional cell.", "The remaining notes are on the crystal's structure and ground state.", "r²SCAN puts Cu's and Ag's filled d levels too high, so such a compound's gap is typically 0.8 to 1.5 eV too narrow, and can close."], "structure": {"cell": {"a": 9.408, "b": 6.704, "c": 5.315}, "sites": [["Ag", "4c", 0.1508, 0.25, 0.4969], ["Mg", "4a", 0, 0, 0], ["V", "4c", 0.3218, 0.25, 0.023], ["O", "4c", 0.1348, 0.25, 0.0583], ["O", "4c", 0.3842, 0.25, 0.7141], ["O", "8d", 0.1145, 0.5516, 0.6833]], "relaxed_in": "r²SCAN", "starting_structure": "a calculated one from the Materials Project"}, "values": {"r²SCAN_gap_without_the_coupling_eV": 2.64, "r²SCAN_gap_with_the_coupling_eV": 2.59, "valence_top_at": "near k = (0, 0.5, 0.43)", "conduction_bottom_at": "Γ", "valence_spin_splitting_meV": 0, "valence_spin_splitting_coefficient_α_eV_Å": 0, "conduction_spin_splitting_meV": 0, "conduction_spin_splitting_coefficient_α_eV_Å": 0}, "ground_state": {"method": "r²SCAN", "program": "dft", "energy_above_hull_meV_per_atom": 11, "magnetic_order": "none"}, "notes_on_the_results": {"notes": ["Without the coupling, neither edge is a threefold level that lies clear of the other bands, so no split-off energy is given."]}, "run_times": {"this_property": ["r²SCAN+SOC single point with band energies (28 atoms, 36 k-points, with a search for the band edges over many further k-points): 11 min on 16 vCPUs (AMD EPYC)."]}}